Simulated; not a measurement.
{"formula": "V12GaSi3", "space_group": "Pmmm", "property": "Bader charges", "method": {"name": "r²SCAN, with Bader's analysis of the density", "program": "our DFT code", "known_error": "In our tests on over 100 crystals, our DFT code's and VASP's mean charges of an element differed by 0.01 e in the median, and by about 0.3 e at most, in perchlorates, where our DFT code's match a calculation with all the electrons."}, "notes": ["Sites are numbered by element in the order of the structure's list, and are given only where an element's atoms differ by 0.05 e or more.", "A Bader charge is not an oxidation state: in a salt it's usually smaller, and in an alloy it also counts how the atoms share the space.", "Our own script averages the atoms' charges, and gives any maximum of the density on a bond between two like atoms of a non-metal or metalloid to those atoms.", "Electrons between the atoms, as in an electride, count as an atom's unless the density has a maximum there."], "caution": "The crystal's structure or ground state is in some doubt; see the notes after the results.", "values": {"mean_charges_e": {"V": 0.47, "Ga": -1.21, "Si": -1.48}, "charges_of_unlike_sites_e": {"V1": 0.44, "V2": 0.51, "V3": 0.46, "V4": 0.48, "V5": 0.47}, "mean_basin_volumes_Å3": {"V": 11.5, "Ga": 17.0, "Si": 17.6}}, "structure": {"cell": {"a": 4.693, "b": 4.702, "c": 9.391}, "sites": [["V", "2i", 0.2428, 0, 0], ["V", "2j", 0.2508, 0, 0.5], ["V", "2r", 0, 0.5, 0.1276], ["V", "2r", 0, 0.5, 0.3734], ["V", "4v", 0.5, 0.2462, 0.2546], ["Ga", "1f", 0.5, 0.5, 0], ["Si", "1h", 0.5, 0.5, 0.5], ["Si", "2q", 0, 0, 0.2508]], "relaxed_in": "r²SCAN", "starting_structure": "a calculated one from the Alexandria database"}, "ground_state": {"method": "r²SCAN", "program": "our DFT code", "energy_above_hull_meV_per_atom": 14, "magnetic_order": "ferromagnetic"}, "notes_on_the_results": {"notes": ["The remaining notes are on the crystal's structure and ground state.", "DFT often gives a metal weak moments that the real one lacks, so this one's may not be real."]}, "run_times": {"this_property": ["Our DFT code, r²SCAN single point with Bader charges (16 atoms, 448 k-points, spin-polarised): 71 s on 16 vCPUs (AMD EPYC)."]}}